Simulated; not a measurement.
{"formula": "NiClF2", "space_group": "R-3m", "property": "band gap", "method": {"name": "HSE06, without phonons or spin–orbit coupling", "program": "dft", "known_error": "In our tests HSE06 and r²SCAN disagreed on which magnets are half-metals, as on Co₂MnSi and Co₂FeSi, and we have no test of one spin's gap against measurement."}, "notes": ["HSE06 exaggerates a metal's splitting of the spins, and can make a half-metal of one that really has no such gap, or no moments.", "The calculation keeps the crystal's symmetry, so it could miss a gap that needs orbitals or charges to order, or atoms to pair.", "The remaining notes are on the crystal's structure and ground state.", "r²SCAN+U+rVV10 can choose the wrong magnetic order, or give one to a crystal that really has none."], "caution": "Some of these results are doubtful; see the notes after them.", "values": {"band_gap_eV": 0.0, "gap_of_one_spin_eV": 4.98, "sizes_of_the_largest_moments_within_atomic_spheres_μB": {"Ni": 1.75, "Cl": 0.96, "F": 0.1}}, "structure": {"cell": {"a": 2.977, "c": 25.674}, "sites": [["Ni", "3a", 0, 0, 0], ["Cl", "3b", 0, 0, 0.5], ["F", "6c", 0, 0, 0.3729]], "relaxed_in": "r²SCAN+U+rVV10 (U = 2.4 eV on Ni)", "starting_structure": "a calculated one from the Alexandria database"}, "ground_state": {"method": "r²SCAN+U+rVV10", "program": "dft", "energy_above_hull_meV_per_atom": 277, "band_gap_eV": 0.0, "magnetic_order": "ferrimagnetic"}, "notes_on_the_results": {"notes": ["It is a half-metal in HSE06: the minority spin has a gap of 4.98 eV, with the Fermi level about 0.3 eV above the gap's lower edge.", "In r²SCAN+U+rVV10 it isn't a half-metal.", "HSE06's run for the gap ends with other moments than the ground state's: the net moment per formula unit goes from 1.47 to 1.00 μB.", "The remaining notes are on the crystal's structure and ground state.", "Another structure of this formula, one from Alexandria in space group P-1, lies 177 meV per atom below the crystal.", "The crystal comes out as a metal with its U, which suits insulators: a U favours moments, and an order of charges or orbitals that would open a gap can be missed."]}, "run_times": {"this_property": ["HSE06 single point with band energies, 2 runs (4 atoms, 432 k-points, bands at 3 k-points, spin-polarised): 19 to 23 s each on 16 vCPUs (AMD EPYC).", "PBEsol+U single point, 2 runs (4 atoms, 49 k-points, spin-polarised): 4 s each on 4 vCPUs (Intel Xeon).", "PBEsol+U search for the lowest filling of the orbitals (4 atoms, 49 k-points, spin-polarised, light settings): 3 s on 4 vCPUs (Intel Xeon).", "Together these used 12 vCPU-minutes."]}}